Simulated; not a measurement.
{"material": "A free film of α (corundum, R-3c) Al2O3 with (01-12) faces, 6 layers of cations thick, at its crystal's own lattice, bare", "series": ["A free film of α (corundum, R-3c) Al2O3 with (01-12) faces, at its crystal's own lattice, bare. What changes is the thickness.", "A free film of a compound in the phase α (corundum, R-3c) with (01-12) faces, 6 layers of cations thick, at its crystal's own lattice, bare. What changes is the compound."], "method": "Plane-wave PAW DFT in VASP 6.6.1, with static nuclei and a 600 eV cutoff, on a neutral periodic film of Al12O18 with 14 Å of vacuum and a dipole correction. It was cut from the crystal's r²SCAN+rVV10 structure (indexed on a cell of 4.750, 4.750 and 12.963 Å at 90.0°, 90.0° and 120.0°), with a face of 4.750 × 5.118 Å at 90.0°. Energies are on a 3×3 k-mesh. Levels are on a 4×4 one with Γ, which can miss a band's edge, and so are HSE06's energies, as differences from r²SCAN+rVV10's. One-shot HSE06 is HSE06's energy and levels on r²SCAN+rVV10's orbitals, without self-consistency. There is no vibrational energy, substrate or electrode. The learned potential PET-MAD, with an electrostatic term of ours, relaxed 302 arrangements of a face on 2 cuts of the crystal, with the inside held, and then 25 whole films. It also relaxed 1 start made from the forms that like films take at another thickness or strain, in a smaller cell or in a like compound. With steps from PET-MAD, r²SCAN+rVV10 relaxed 1 structure. No larger cell was searched, and no other phase unless this film or a like one fell into it. Every atom was free, with no symmetry. The other functionals' values are single points on that structure and on its crystal's. By our own marks, a film keeps its phase if at most a twentieth of its middle layers' bonds break, as few are new, and as vectors they lie within 0.35 Å of the crystal's on average. A bond that moves by over 1.2 Å counts as broken.", "known_errors": ["r²SCAN+rVV10's bare surface energies, as means over Wulff shapes, against 17 measured on oxides, nearly all by calorimetry on powders: 28% off on average (our mark is 25%), and 7 are too large in size; the changes between them are 79% off (mark 50%), and 37 of 49 go the right way. This missed our marks. The measurements disagree too: monoclinic ZrO2 has 3.45 J/m² by its heat of solution (Radha et al., 2009), and 1.93 by that of adsorbing water (Drazin and Castro, 2015).", "r²SCAN+rVV10's shifts of the outer atoms, against 18 from diffraction on TiO2, Al2O3, MgO and ZnO: 64% off on average (our mark is 40%), and 12 are too large in size; 16 of 18 have the right sign. This missed our marks.", "The crystals' ionisation energies in HSE06, one-shot or self-consistent, against 9 from photoemission on oxides and GaN: 7% off on average (our mark is 10%), and 3 are too large in size; the changes between them are 71% off (mark 50%), and 24 of 27 go the right way. This missed our marks.", "A search with twice the effort, from another seed, found a lower form, by over 0.02 J/m², in 0 of 40 bare films that keep their phase. The largest gain was 0.00 J/m², or 0% of their mean surface energy.", "The records give the forms so found, but a film with no such start may have missed as much.", "In PBEsol, Quantum ESPRESSO's energies for each area differ from VASP's by 1.1% on average, in 82 of our bare films.", "On average over the 27 of our bare Al2O3 films that had both, one-shot HSE06 differs from self-consistent HSE06 by 0.2% in the energy for each area, +0.06 eV (+0.8%) in the ionisation energy and -0.01 eV (-0.2%) in the gap."], "thickness_at_the_crystal's_density_nm": 1.04, "r²SCAN+rVV10_phase": "Of the 40 bonds that its middle has as cut, it has broken 0, and it has made 0 new. As vectors they lie 0.05 Å from the crystal's. The coordination there is 5.8. So it keeps its phase.", "energies": {"about": "The film's energy over that of its crystal, for the area of its two faces, so it's their mean.", "surface_energy_J_per_m2": {"r²SCAN+rVV10": 2.191, "r²SCAN": 1.959, "PBEsol": 1.839, "LDA": 2.039, "one-shot HSE06": 1.806, "spread_as_percent_of_the_main_value": 18}, "the_compound's_usual_phase": "α (corundum, R-3c)", "the_film's_energy_over_that_phase's_crystal_meV_per_cation": {"r²SCAN+rVV10": 553.9, "r²SCAN": 495.3, "PBEsol": 464.9, "LDA": 515.5, "one-shot HSE06": 456.6}}, "r²SCAN+rVV10_stress": {"about": "The film's stress beyond its crystal's, as the mean of its two faces. It's positive where a face would shrink, and x is along the cell's first axis.", "surface_stress_N_per_m": {"xx": 0.06, "yy": 1.62, "xy": 0.0}}, "levels_eV": {"the_top's_vacuum_over_the_bottom's": {"r²SCAN+rVV10": 0.01, "r²SCAN": 0.01, "PBEsol": 0.01, "LDA": 0.01}, "about_the_edges": "Against the vacuum beside each face. The film's own edges are its last filled and first empty levels, wherever in the film they lie. The crystal's edges are those of the bulk, placed by the mean potential at the middle layers' cations, so they leave out surface states and confinement.", "the_film's_own_edges": {"r²SCAN+rVV10": {"top": {"ionisation_energy": 6.57, "electron_affinity": 1.8}, "bottom": {"ionisation_energy": 6.56, "electron_affinity": 1.79}, "gap": 4.77}, "one-shot HSE06": {"top": {"ionisation_energy": 7.45, "electron_affinity": 1.68}, "bottom": {"ionisation_energy": 7.45, "electron_affinity": 1.67}, "gap": 5.77}}, "the_crystal's_edges": {"r²SCAN+rVV10": {"top": {"ionisation_energy": 7.24, "electron_affinity": 0.05}, "bottom": {"ionisation_energy": 7.23, "electron_affinity": 0.04}, "gap": 7.19}, "one-shot HSE06": {"top": {"ionisation_energy": 8.05, "electron_affinity": -0.09}, "bottom": {"ionisation_energy": 8.04, "electron_affinity": -0.1}, "gap": 8.14}}}, "r²SCAN+rVV10_structure": {"about": "Coordinations are Hoppe's effective ones, with their weighted bond lengths. An anion's charge is Bader's, with its hydrogens'. A face's anions are those down to 1.2 Å under its outer layer of cations.", "space_group_within_0.05_A": "P2/c", "its_cut_leaves_two_like_faces": true, "the_crystal": {"coordination": 5.8, "bond_A": 1.899, "bader_charge_e": 2.52, "anions": ["6 O on 4 cations at 1.91 Å, -1.68 e"]}, "layers_of_cations_from_the_top": {"coordination": [4.8, 5.8, 5.8, 5.8, 5.8, 4.8], "bond_A": [1.853, 1.912, 1.891, 1.891, 1.912, 1.853], "bader_charge_e": [2.5, 2.51, 2.52, 2.52, 2.51, 2.5]}, "spacings_between_them_A": [1.279, 2.118, 1.385, 2.118, 1.279], "their_changes_from_the_crystal's_percent": [-9.6, 2.9, -2.1, 2.9, -9.6], "each_face's_anions_and_any_foreign_ones_inside": {"top": ["2 O on 3 cations at 1.84 Å, -1.65 e", "2 O on 4 cations at 1.93 Å, -1.68 e"], "bottom": ["2 O on 3 cations at 1.84 Å, -1.65 e", "2 O on 4 cations at 1.93 Å, -1.68 e"]}, "cell_A": [[4.75, 0.0, 0.0], [0.0, 5.118, 0.0], [0.0, 0.0, 23.0]], "fractional_positions": {"O": "0.6603 0.6615 0.6955; 0.8386 0.1615 0.6955; 0.1952 0.5476 0.6554; 0.3037 0.0476 0.6554; 0.6537 0.4109 0.6027; 0.8451 0.9109 0.6027; 0.3441 0.7494 0.5472; 0.1547 0.2494 0.5471; 0.6941 0.1185 0.5000; 0.8047 0.6185 0.5000; 0.3441 0.4876 0.4528; 0.1547 0.9876 0.4528; 0.6537 0.8262 0.3973; 0.8451 0.3261 0.3973; 0.1952 0.6895 0.3445; 0.3036 0.1895 0.3445; 0.6603 0.5756 0.3045; 0.8386 0.0756 0.3045", "Al": "0.9712 0.8358 0.6778; 0.5276 0.3358 0.6778; 0.4962 0.7659 0.6222; 0.0026 0.2659 0.6222; 0.4999 0.4003 0.5301; 0.9990 0.9003 0.5301; 0.4998 0.8368 0.4699; 0.9990 0.3368 0.4699; 0.0026 0.9712 0.3778; 0.4962 0.4712 0.3778; 0.9713 0.4013 0.3222; 0.5275 0.9013 0.3222"}}, "run_times": ["a crystal's r²SCAN+rVV10 relaxation in VASP, with steps from PET-MAD (10 atoms): 409 s on 8 vCPUs (AMD EPYC).", "a search of the faces with the learned potential PET-MAD, 3 runs (30 atoms): 95 to 227 s each on 16 vCPUs (AMD EPYC, Intel Xeon).", "a film's r²SCAN+rVV10 relaxation in VASP, with steps from PET-MAD (30 atoms): 164 s on 16 vCPUs (AMD EPYC).", "relaxations with the learned potential PET-MAD, 2 runs (30 atoms): 12 to 21 s each on 8 vCPUs (AMD EPYC).", "a film's single points in VASP, in r²SCAN+rVV10, r²SCAN, PBEsol and the LDA, with Bader's charges by critic2 (30 atoms): 247 s on 16 vCPUs (AMD EPYC).", "a film's one-shot HSE06 single point in VASP, after one in r²SCAN+rVV10 (30 atoms): 302 s on 16 vCPUs (AMD EPYC).", "a crystal's single points in VASP, in r²SCAN+rVV10, r²SCAN, PBEsol and the LDA, with Bader's charges by critic2, 2 runs (10 atoms): 185 to 245 s each on 8 vCPUs (AMD EPYC, Intel Xeon).", "a crystal's one-shot HSE06 single point in VASP, after one in r²SCAN+rVV10 (10 atoms): 186 s on 16 vCPUs (AMD EPYC).", "a crystal's one-shot HSE06 single point in VASP, after one in r²SCAN+rVV10 (10 atoms): 212 s on 8 vCPUs (AMD EPYC)."]}